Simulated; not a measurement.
{"subject": "A step of wet etching: the Si–H bond of Si(OH)–H on an edge of a ten-atom cage cut from silicon and capped with H, as on a (100) face, attacked in water by H₂O₂ with HCl, as an oxidant, with 3 further water molecules", "context": "The cluster is a free molecule that stands for one site of silicon, with no lattice to hold it. The etchant is met in the SC-2 clean. Clusters and etchants are crossed systematically, so this needn't be a workable etch, and one step's rate isn't a film's etch rate.", "cluster_smiles": "O[Si:1]1([H:2])[SiH]2[SiH2][SiH]3[SiH2][SiH]([SiH2]2)[SiH2][SiH]1[SiH2]3", "etchant_smiles": "[OH:3][OH:4].Cl", "numbered_atoms": "1 is the centre, 2 leaves it, and 3 or an atom like it attacks, and parts from 4. Protons on N, O, S and halogens are free to move, so the names are of the starting forms.", "total_charge": 0, "method": {"search": "A learned potential (OrbMol-v2), with a correction for the solvent that we fitted to DFT, searched at random for the complexes, intermediates and saddles, with protons passing directly or by way of the other molecules. It kept only paths on which the named etchant breaks the named bond, though a water may bind the centre too, and which leave the cluster's other bonds whole. So an attack by another of the molecules, on another bond or on a capping group may be faster. Most of that search ran on a quicker network that we taught to copy the potential, which then refined the lowest. A further search sought only a 1,2-shift, in which the oxidant's O binds one end of the bond, and the other end moves on to it as the oxidant splits. All structures are closed shells, so no path by way of radicals, or of the solid's own electrons and holes, was searched.", "structures_and_vibrations": "B3LYP-D4 in PySCF, in a C-PCM continuum of water with SMD's radii (but at least 2 Å for metals), then converged the lowest candidates, followed each saddle downhill to both its ends by relaxations in short steps, and gave the vibrations, by differences of its forces. Its basis is def2-SVP on H to F, and def2-TZVP on heavier atoms without the main groups' f functions, with diffuse functions on N, chalcogens and halogens. Every structure, vibration and energy here is from DFT or beyond. ", "energies": "Final energies are single points by PySCF, in the def2-TZVPD basis with density fitting, in SMD's continuum of water at 25 °C, with SMD18's radii for Br and I and at least 2 Å for each metal. Elements past Kr have def2's scalar-relativistic core potentials, and there is no other relativity, no spin–orbit coupling and no counterpoise correction. The second continuum is C-PCM, with 1.2 times the van der Waals radii (1.32 Å for H, and at least 2.4 Å for metals) and no surface tensions. The values in a vacuum are on the same structures. There most ions with two or more negative charges don't bind their last electrons, which only the basis holds in. CCSD(T) is a composite estimate of its basis limit in a vacuum, with ωB97M-V's solvation energy added: Hartree–Fock in quadruple zeta, MP2's correlation extrapolated from triple and quadruple zeta (both by PySCF), and Psi4's DLPNO-CCSD(T) less its local MP2 in triple zeta, with its normal cut-offs, but for a tight one on pairs and looser ones on triples. The bases are jun-cc-pV(n+d)Z for H, B to F and Al to Cl, cc-pwCVnZ for the d block, and aug-cc-pwCVnZ less its highest diffuse shell for the heavier p block, with core potentials from Cu on. The d block's outer cores and the heavier p block's d shells are correlated, and other cores are frozen. On 14 small reactions of ours, the local approximation was 0.014 eV (0.6% of their mean size) from canonical CCSD(T) on average, and at most 0.04 eV (3%), and bound every complex a little too weakly.", "charges_and_bond_orders": "Charges, Wiberg's bond orders (both in intrinsic atomic orbitals) and frontier levels are ωB97M-V's in SMD. Atoms are numbered by their lines in that point's own structure, and angles are in degrees.", "free_energies": "A free energy adds to each method's energy the zero-point and thermal terms of a rigid rotor and harmonic oscillator, with Grimme's free-rotor entropy for soft modes, at 1 mol/L. Each state is the lowest arrangement that was found for it, with no symmetry number or entropy of conformers, so values are for one bond. Changes of conformer and of hydrogen bonds, the moves of protons away from an intermediate's centre or within the reactants' and products' complexes, and a metal's uptake of water are all taken to be fast.", "barriers_and_rates": "The barrier is the largest rise in free energy along the path, from the separate reactants, their complex, or any intermediate that is reached before that rise's top. B3LYP-D4, with estimated thermal terms, judges which minima off the path are so reached. But where such a minimum seemed deep enough to raise the barrier, and its way in lay within about 30 kJ/mol of that top, ωB97M-V at 25 °C settles it for all methods. Every method's barrier is along the path that is lowest by ωB97M-V, which needn't be its own lowest. Rates are Eyring's, with no tunnelling or recrossing. The continuum is that of pure water at 25 °C at every temperature, which is a rough stand-in for a hot or concentrated bath, and its own entropy is counted in the energy. Bringing molecules together costs a gas's entropy here, so a barrier from the separate reactants probably grows too fast with temperature, by roughly 15 kJ/mol in 100 K, and these rates give no reliable activation energy."}, "known_errors": "These calculations missed their check against measurements, in every method. On 31 measured rates of molecules in water, ωB97M-V's barriers are 13 kJ/mol (17%) off on average, which is over a hundredfold in rate. It orders 49 of 53 clearly different pairs of molecules' rates rightly, but its differences are about as far off as the measured ones are large. Against 19 etch rates of Si, Ge and their compounds, each taken as one site's barrier, it's 27 kJ/mol (30%) off, and orders only 16 of 21 clear pairs rightly, so it doesn't predict selectivities. Its 22 activation energies are 30 kJ/mol (51%) too low on average. No molecule tested an oxidation, fluoride's attack on Si, or any bond of Si or Ge but Si–O, and nothing tested HfO₂, ZrO₂, a low-k film or any III–V compound but AlN. For Si–Si and Si–H bonds, ωB97M-V's barriers are 4 kJ/mol (5%) off on average against five etch rates of silicon, in baths with no oxidant. In our oxidations by peroxides, ωB97M-V is on average 14 kJ/mol (about 12% of the barrier) above CCSD(T) at 100 highest saddles whose O–O is over 1.7 Å, by up to 49, but on average level with it at 292 shorter ones. So a barrier with a long O–O is probably too high, and its choice between two mechanisms with unlike O–O lengths is unreliable. The products' complex is the lowest oxidised form that was found, which may lie further steps beyond the last saddle. In our own tests, three new searches in place of the one, with an earlier and less thorough way of following them up, moved 102 barriers by 4 kJ/mol (6%) on average, 13 of them by over 10, and by at most 26. Converging and vibrating the structures again in a triple-zeta basis on every atom moved 21 smaller cases' barriers by 1.2 kJ/mol (1.4%) on average, and by at most 4. The forces leave out the grid's response. Adding it, on a finer grid, moved 34 structures' free energies by 0.3 kJ/mol on average (0.4% of a typical barrier), and by at most 3.", "separate_reactants": {"about": "The zero of every level is the cluster alone at 1 mol/L, and the etchant together with its waters at 1 mol/L, each in the continuum. That leaves out the coming together of Cl⁻, H₃O⁺ and H₂O₂ from a dilute bath, whose free energy is +42 kJ/mol by ωB97M-V at 1 mol/L, from three waters round each.", "cluster": {"centre": "Si2", "centre's_charge": 0.74, "centre's_neighbours": [{"atoms": "Si2–H13", "group": "H, which leaves", "length_ang": 1.492, "bond_order": 0.9, "charge": -0.15}, {"atoms": "Si2–O1", "group": "OH", "length_ang": 1.675, "bond_order": 0.75, "charge": -0.9, "hydrogen_bonds_accepted": 0, "angle_from_the_leaving_atom": 110}, {"atoms": "Si2–Si3", "group": "SiH(Si)(Si)", "length_ang": 2.344, "bond_order": 0.97, "charge": 0.01, "angle_from_the_leaving_atom": 110}, {"atoms": "Si2–Si10", "group": "SiH(Si)(Si)", "length_ang": 2.351, "bond_order": 0.94, "charge": -0.02, "angle_from_the_leaving_atom": 109}], "highest_filled_eV": -9.195, "lowest_empty_eV": 0.374}, "etchant_with_its_waters": {"molecules": "H₂O₂ + Cl⁻ + H₃O⁺ + 2 H₂O", "highest_filled_eV": -9.955}}, "mechanism": "oxidation in several steps", "lowest_path_found": [{"point": "the reactants' complex", "molecules": "Si₁₀H₁₆O + H₂O₂ + Cl⁻ + H₃O⁺ + 2 H₂O", "free_energy_at_25_C_kJ_per_mol": {"ωB97M-V": 22.1, "PBE0-D3(BJ)": 16.5, "r²SCAN-D4": 18.3, "LC-ωPBE-D3(BJ)": 20.9, "ωB97M-V in C-PCM": 29.1}, "energy_without_thermal_terms_by_ωB97M-V_kJ_per_mol": -42.5, "centre": "Si2", "centre's_charge": 0.7, "centre's_neighbours": [{"atoms": "Si2–H3", "group": "H, which leaves", "length_ang": 1.489, "bond_order": 0.92, "charge": -0.13}, {"atoms": "Si2–O1", "group": "OH", "length_ang": 1.69, "bond_order": 0.71, "charge": -0.84, "hydrogen_bonds_accepted": 2, "angle_from_the_leaving_atom": 108}, {"atoms": "Si2–Si4", "group": "SiH(Si)(Si)", "length_ang": 2.348, "bond_order": 0.95, "charge": -0.01, "angle_from_the_leaving_atom": 111}, {"atoms": "Si2–Si11", "group": "SiH(Si)(Si)", "length_ang": 2.343, "bond_order": 0.97, "charge": 0.01, "angle_from_the_leaving_atom": 111}]}, {"point": "saddle 1", "what": "Between the two ends of its descents, Si2–O14 forms and H34 moves from O18 to O1.", "unstable_mode_per_cm": "504i", "that_mode_mostly_changes": ["O18–H34", "O1–H34"], "free_energy_at_25_C_kJ_per_mol": {"ωB97M-V": 42.2, "PBE0-D3(BJ)": 50.5, "r²SCAN-D4": 48.3, "LC-ωPBE-D3(BJ)": 42.5, "ωB97M-V in C-PCM": 43.3}, "energy_without_thermal_terms_by_ωB97M-V_kJ_per_mol": -11.5, "centre": "Si2", "centre's_charge": 0.64, "centre's_neighbours": [{"atoms": "Si2–H3", "group": "H, which leaves", "length_ang": 1.468, "bond_order": 0.93, "charge": -0.11}, {"atoms": "Si2–O1", "group": "OH₂", "length_ang": 1.799, "bond_order": 0.54, "charge": -0.75, "hydrogen_bonds_accepted": 0, "angle_from_the_leaving_atom": 98}, {"atoms": "Si2–Si4", "group": "SiH(Si)(Si)", "length_ang": 2.35, "bond_order": 0.97, "charge": 0.01, "angle_from_the_leaving_atom": 122}, {"atoms": "Si2–Si11", "group": "SiH(Si)(Si)", "length_ang": 2.343, "bond_order": 0.97, "charge": 0.03, "angle_from_the_leaving_atom": 117}, {"atoms": "Si2–O14", "group": "OH(O)", "length_ang": 2.504, "bond_order": 0.14, "charge": -0.4, "hydrogen_bonds_accepted": 0, "angle_from_the_leaving_atom": 73}], "other_changing_bonds": [{"atoms": "O1–H34", "length_ang": 1.19, "bond_order": 0.43}, {"atoms": "O18–H34", "length_ang": 1.229, "bond_order": 0.4}]}, {"point": "intermediate 1", "what": "an adduct", "molecules": "Si₁₀H₁₉O₃⁺ + Cl⁻ + 3 H₂O", "free_energy_at_25_C_kJ_per_mol": {"ωB97M-V": 33.4, "PBE0-D3(BJ)": 44.3, "r²SCAN-D4": 44.9, "LC-ωPBE-D3(BJ)": 32.8, "ωB97M-V in C-PCM": 29.6}, "energy_without_thermal_terms_by_ωB97M-V_kJ_per_mol": -18.0, "centre": "Si2", "centre's_charge": 0.62, "centre's_neighbours": [{"atoms": "Si2–H3", "group": "H, which leaves", "length_ang": 1.474, "bond_order": 0.93, "charge": -0.11}, {"atoms": "Si2–O1", "group": "OH₂", "length_ang": 1.821, "bond_order": 0.51, "charge": -0.71, "hydrogen_bonds_accepted": 0, "angle_from_the_leaving_atom": 97}, {"atoms": "Si2–Si4", "group": "SiH(Si)(Si)", "length_ang": 2.351, "bond_order": 0.97, "charge": 0.02, "angle_from_the_leaving_atom": 122}, {"atoms": "Si2–Si11", "group": "SiH(Si)(Si)", "length_ang": 2.346, "bond_order": 0.97, "charge": 0.04, "angle_from_the_leaving_atom": 120}, {"atoms": "Si2–O14", "group": "OH(O)", "length_ang": 2.395, "bond_order": 0.17, "charge": -0.39, "hydrogen_bonds_accepted": 0, "angle_from_the_leaving_atom": 76}], "imaginary_modes_counted_as_real_per_cm": ["30i"]}, {"point": "saddle 2", "what": "Between the two ends of its descents, H41 moves from O14 to O17.", "unstable_mode_per_cm": "459i", "that_mode_mostly_changes": ["O14–H41", "O17–H41"], "free_energy_at_25_C_kJ_per_mol": {"ωB97M-V": 39.7, "PBE0-D3(BJ)": 47.4, "r²SCAN-D4": 44.5, "LC-ωPBE-D3(BJ)": 37.3, "ωB97M-V in C-PCM": 37.4}, "energy_without_thermal_terms_by_ωB97M-V_kJ_per_mol": -11.7, "note": "By ωB97M-V, with the thermal terms, it lies under a neighbouring minimum, and so is no barrier from that side.", "centre": "Si2", "centre's_charge": 0.64, "centre's_neighbours": [{"atoms": "Si2–H3", "group": "H, which leaves", "length_ang": 1.477, "bond_order": 0.92, "charge": -0.13}, {"atoms": "Si2–O1", "group": "OH₂", "length_ang": 1.981, "bond_order": 0.37, "charge": -0.71, "hydrogen_bonds_accepted": 0, "angle_from_the_leaving_atom": 88}, {"atoms": "Si2–Si4", "group": "SiH(Si)(Si)", "length_ang": 2.362, "bond_order": 0.94, "charge": 0.01, "angle_from_the_leaving_atom": 126}, {"atoms": "Si2–Si11", "group": "SiH(Si)(Si)", "length_ang": 2.35, "bond_order": 0.96, "charge": 0.03, "angle_from_the_leaving_atom": 121}, {"atoms": "Si2–O14", "group": "O(O)", "length_ang": 1.944, "bond_order": 0.39, "charge": -0.44, "hydrogen_bonds_accepted": 1, "angle_from_the_leaving_atom": 88}], "other_changing_bonds": [{"atoms": "O14–H41", "length_ang": 1.238, "bond_order": 0.39}, {"atoms": "O17–H41", "length_ang": 1.18, "bond_order": 0.45}]}, {"point": "intermediate 2", "what": "an adduct", "molecules": "Si₁₀H₁₈O₃ + Cl⁻ + H₃O⁺ + 2 H₂O", "free_energy_at_25_C_kJ_per_mol": {"ωB97M-V": 42.3, "PBE0-D3(BJ)": 51.6, "r²SCAN-D4": 48.4, "LC-ωPBE-D3(BJ)": 42.4, "ωB97M-V in C-PCM": 42.7}, "energy_without_thermal_terms_by_ωB97M-V_kJ_per_mol": -13.3, "centre": "Si2", "centre's_charge": 0.66, "centre's_neighbours": [{"atoms": "Si2–H3", "group": "H, which leaves", "length_ang": 1.479, "bond_order": 0.92, "charge": -0.13}, {"atoms": "Si2–O1", "group": "OH₂", "length_ang": 2.09, "bond_order": 0.31, "charge": -0.72, "hydrogen_bonds_accepted": 0, "angle_from_the_leaving_atom": 84}, {"atoms": "Si2–Si4", "group": "SiH(Si)(Si)", "length_ang": 2.362, "bond_order": 0.94, "charge": 0.02, "angle_from_the_leaving_atom": 127}, {"atoms": "Si2–Si11", "group": "SiH(Si)(Si)", "length_ang": 2.35, "bond_order": 0.96, "charge": 0.02, "angle_from_the_leaving_atom": 120}, {"atoms": "Si2–O14", "group": "O(O)", "length_ang": 1.849, "bond_order": 0.47, "charge": -0.49, "hydrogen_bonds_accepted": 1, "angle_from_the_leaving_atom": 92}]}, {"point": "saddle 3", "what": "Between the two ends of its descents, H3–O13 forms, Si2–H3 breaks, O13–O14 breaks, H19 moves from O1 to O18 and H39 moves from O17 to O14.", "unstable_mode_per_cm": "477i", "that_mode_mostly_changes": ["H3–O13", "O13–O14"], "free_energy_at_25_C_kJ_per_mol": {"ωB97M-V": 110.9, "PBE0-D3(BJ)": 100.3, "r²SCAN-D4": 77.5, "LC-ωPBE-D3(BJ)": 123.2, "ωB97M-V in C-PCM": 109.4}, "energy_without_thermal_terms_by_ωB97M-V_kJ_per_mol": 55.6, "centre": "Si2", "centre's_charge": 0.8, "centre's_neighbours": [{"atoms": "Si2–H3", "group": "H, which leaves", "length_ang": 1.558, "bond_order": 0.67, "charge": -0.17}, {"atoms": "Si2–O1", "group": "OH₂", "length_ang": 1.871, "bond_order": 0.43, "charge": -0.71, "hydrogen_bonds_accepted": 0, "angle_from_the_leaving_atom": 162}, {"atoms": "Si2–Si4", "group": "SiH(Si)(Si)", "length_ang": 2.35, "bond_order": 0.93, "charge": -0.01, "angle_from_the_leaving_atom": 97}, {"atoms": "Si2–Si11", "group": "SiH(Si)(Si)", "length_ang": 2.36, "bond_order": 0.92, "charge": -0.01, "angle_from_the_leaving_atom": 94}, {"atoms": "Si2–O13", "group": "O(O)", "length_ang": 1.761, "bond_order": 0.62, "charge": -0.5, "hydrogen_bonds_accepted": 0, "angle_from_the_leaving_atom": 68}], "other_changing_bonds": [{"atoms": "O1–H19", "length_ang": 1.037, "bond_order": 0.63}, {"atoms": "H3–O13", "length_ang": 1.867, "bond_order": 0.12}, {"atoms": "O13–O14", "length_ang": 1.579, "bond_order": 0.81}, {"atoms": "O14–H39", "length_ang": 1.089, "bond_order": 0.55}, {"atoms": "O17–H39", "length_ang": 1.372, "bond_order": 0.28}, {"atoms": "O18–H19", "length_ang": 1.5, "bond_order": 0.2}]}, {"point": "the products' complex", "molecules": "Si₁₀H₁₆O₂ + Cl⁻ + H₃O⁺ + 3 H₂O", "free_energy_at_25_C_kJ_per_mol": {"ωB97M-V": -430.4, "PBE0-D3(BJ)": -429.3, "r²SCAN-D4": -430.4, "LC-ωPBE-D3(BJ)": -433.0, "ωB97M-V in C-PCM": -431.5}, "energy_without_thermal_terms_by_ωB97M-V_kJ_per_mol": -495.1, "centre": "Si2", "centre's_charge": 1.06, "centre's_neighbours": [{"atoms": "Si2–H3", "group": "H(O), which leaves", "length_ang": 2.291, "bond_order": 0, "charge": 0.37}, {"atoms": "Si2–O1", "group": "OH", "length_ang": 1.664, "bond_order": 0.76, "charge": -0.88, "hydrogen_bonds_accepted": 1}, {"atoms": "Si2–Si4", "group": "SiH(Si)(Si)", "length_ang": 2.351, "bond_order": 0.92, "charge": -0.03}, {"atoms": "Si2–Si11", "group": "SiH(Si)(Si)", "length_ang": 2.342, "bond_order": 0.94, "charge": -0.01}, {"atoms": "Si2–O13", "group": "OH", "length_ang": 1.678, "bond_order": 0.73, "charge": -0.86, "hydrogen_bonds_accepted": 1}]}], "barrier": {"at_25_C_kJ_per_mol": {"ωB97M-V": 110.9, "PBE0-D3(BJ)": 100.3, "r²SCAN-D4": 77.5, "LC-ωPBE-D3(BJ)": 123.2, "ωB97M-V in C-PCM": 109.4}, "range_over_the_methods_kJ_per_mol": 45.7, "that_range_as_percent_of_ωB97M-V's_barrier": 41, "by_ωB97M-V_it_runs": "from the separate reactants to saddle 3", "its_parts_by_ωB97M-V_kJ_per_mol": {"energy_in_a_vacuum": 38.4, "the_continuum": 17.2, "zero_point_energy": -2.7, "thermal_enthalpy": -0.7, "minus_T_times_entropy": 58.8}, "the_same_rise_by_the_structures'_B3LYP-D4_kJ_per_mol": 105.4}, "rates": [{"celsius": 25, "barrier_by_ωB97M-V_kJ_per_mol": 110.9, "log10_of_the_rate_per_second_with_1_mol_per_L_of_etchant_with_its_parts_together": {"ωB97M-V": -6.6, "PBE0-D3(BJ)": -4.8, "r²SCAN-D4": -0.8, "LC-ωPBE-D3(BJ)": -8.8, "ωB97M-V in C-PCM": -6.4}}, {"celsius": 80, "barrier_by_ωB97M-V_kJ_per_mol": 122.1, "log10_of_the_rate_per_second_with_1_mol_per_L_of_etchant_with_its_parts_together": {"ωB97M-V": -5.2, "PBE0-D3(BJ)": -3.6, "r²SCAN-D4": -0.3, "LC-ωPBE-D3(BJ)": -7.0, "ωB97M-V in C-PCM": -5.0}}], "another_path": {"mechanism": "oxidation in one step", "points": ["the reactants' complex", {"point": "saddle 4", "what": "Between the two ends of its descents, Si2–O14 forms, H3–O14 forms, Si2–H3 breaks, O13–O14 breaks, H35 moves from O14 to O17 and H42 moves from O18 to O13.", "unstable_mode_per_cm": "800i", "that_mode_mostly_changes": ["H3–O14"], "free_energy_at_25_C_kJ_per_mol": {"ωB97M-V": 115.0, "PBE0-D3(BJ)": 93.7, "r²SCAN-D4": 62.2, "LC-ωPBE-D3(BJ)": 134.8, "ωB97M-V in C-PCM": 115.2}, "energy_without_thermal_terms_by_ωB97M-V_kJ_per_mol": 72.3, "centre": "Si2", "centre's_charge": 0.78, "centre's_neighbours": [{"atoms": "Si2–H3", "group": "H, which leaves", "length_ang": 1.566, "bond_order": 0.66, "charge": -0.08}, {"atoms": "Si2–O1", "group": "OH", "length_ang": 1.648, "bond_order": 0.81, "charge": -0.9, "hydrogen_bonds_accepted": 0, "angle_from_the_leaving_atom": 110}, {"atoms": "Si2–Si4", "group": "SiH(Si)(Si)", "length_ang": 2.346, "bond_order": 0.95, "charge": 0.02, "angle_from_the_leaving_atom": 105}, {"atoms": "Si2–Si11", "group": "SiH(Si)(Si)", "length_ang": 2.345, "bond_order": 0.94, "charge": -0.01, "angle_from_the_leaving_atom": 105}, {"atoms": "Si2–O14", "group": "OH(O)", "length_ang": 2.802, "bond_order": 0.09, "charge": -0.4, "hydrogen_bonds_accepted": 0, "angle_from_the_leaving_atom": 25}], "other_changing_bonds": [{"atoms": "H3–O14", "length_ang": 1.528, "bond_order": 0.21}, {"atoms": "O13–O14", "length_ang": 1.705, "bond_order": 0.7}, {"atoms": "O13–H42", "length_ang": 1.034, "bond_order": 0.64}, {"atoms": "O14–H35", "length_ang": 1.022, "bond_order": 0.67}, {"atoms": "O18–H42", "length_ang": 1.527, "bond_order": 0.19}], "other_imaginary_modes_counted_as_real_per_cm": ["2i"]}, "the products' complex"], "barrier_at_25_C_kJ_per_mol": {"ωB97M-V": 115.0, "PBE0-D3(BJ)": 93.7, "r²SCAN-D4": 62.2, "LC-ωPBE-D3(BJ)": 134.8, "ωB97M-V in C-PCM": 115.2}}, "net_reaction": {"about": "That bond's reaction with the neutral reagent, between separate molecules in the continuum with no explicit water, each at 1 mol/L but for water, which is pure. The path's own products may differ from these, as by taking up water. Against eight measured equilibria, ωB97M-V's net reactions are 28 kJ/mol (109%) too favourable for the four in which HF replaces a borate's OH, and 6 (47%) off on average for the rest.", "smiles": "OO + O[SiH]1[SiH]2[SiH2][SiH]3[SiH2][SiH]([SiH2]2)[SiH2][SiH]1[SiH2]3 >> O + O[Si]1(O)[SiH]2[SiH2][SiH]3[SiH2][SiH]([SiH2]2)[SiH2][SiH]1[SiH2]3", "free_energy_at_25_C_kJ_per_mol": {"ωB97M-V": -432.5, "PBE0-D3(BJ)": -424.9, "r²SCAN-D4": -428.2, "LC-ωPBE-D3(BJ)": -432.9, "CCSD(T)": -441.9, "ωB97M-V in C-PCM": -430.0}, "energy_without_thermal_terms_by_ωB97M-V_kJ_per_mol": -449.6}, "other_saddles_or_held_points": {"about": "These are the structures' own B3LYP-D4 energies, with no thermal terms, above the reactants' complex. None is on the paths above.", "list": [{"between": ["intermediate 1", "a side reaction's product"], "is_a_saddle": true, "energy_kJ_per_mol": 55.1, "changing_bonds_ang": ["O–Si 2.14", "Si–O 1.88", "O–H 1.21", "O–H 1.21"]}, {"between": ["the reactants' complex", "a side reaction's product"], "is_a_saddle": true, "energy_kJ_per_mol": 57.0, "changing_bonds_ang": ["O–H 1.16", "Si–O 2.45", "O–H 1.02", "O–H 1.27", "O–H 1.57"]}, {"between": ["the reactants' complex", "an adduct"], "is_a_saddle": true, "energy_kJ_per_mol": 57.2, "changing_bonds_ang": ["O–H 1.23", "Si–Cl 2.94", "O–H 1.19"]}]}, "starts_in_the_search": 12139, "series": ["Si–H on cages cut from silicon, in which what changes is the site", "Si(OH)–H on an edge of a ten-atom cage cut from silicon and capped with H, as on a (100) face with each etchant"], "structures_ang": {"the separate cluster": ["O -1.976 -3.058 0.695", "Si -0.884 -2.355 -0.363", "Si 1.015 -1.841 0.912", "Si 2.613 -0.806 -0.463", "Si 1.733 1.164 -1.385", "Si 1.101 2.618 0.346", "Si -0.516 1.591 1.704", "Si 0.389 -0.368 2.629", "Si -2.395 1.059 0.401", "Si -1.772 -0.402 -1.326", "Si -0.151 0.630 -2.676", "H -2.850 -3.300 0.350", "H -0.534 -3.320 -1.445", "H 1.585 -3.091 1.494", "H 3.022 -1.736 -1.552", "H 3.824 -0.490 0.345", "H 2.763 1.818 -2.243", "H 0.550 3.876 -0.231", "H 2.293 2.974 1.164", "H -0.912 2.523 2.800", "H 1.577 -0.027 3.460", "H -0.615 -1.022 3.514", "H -2.979 2.306 -0.166", "H -3.434 0.418 1.254", "H -2.968 -0.747 -2.151", "H -0.719 1.867 -3.280", "H 0.240 -0.282 -3.787"], "the reactants' complex": ["O 1.442 -0.877 -0.638", "Si 0.653 -1.220 0.816", "H 1.292 -2.419 1.427", "Si -1.622 -1.617 0.396", "Si -2.778 -1.874 2.424", "Si -2.518 0.057 3.732", "Si -3.358 1.908 2.556", "Si -2.182 2.179 0.541", "Si -2.468 0.244 -0.759", "Si 0.078 2.548 1.063", "Si 0.944 0.669 2.173", "Si -0.235 0.367 4.181", "O 3.935 0.361 -1.020", "O 3.719 0.786 -2.380", "Cl 1.462 -3.013 -2.782", "O 1.124 0.998 -2.458", "O 0.315 -0.530 -4.297", "O 4.023 -1.448 -3.732", "H 1.470 -1.614 -1.316", "H -1.773 -2.845 -0.437", "H -4.222 -2.109 2.145", "H -2.254 -3.059 3.159", "H -3.260 -0.105 5.016", "H -4.806 1.704 2.275", "H -3.221 3.136 3.388", "H -2.723 3.360 -0.194", "H -1.776 0.385 -2.068", "H -3.921 0.053 -1.029", "H 0.867 2.829 -0.166", "H 0.182 3.736 1.955", "H 2.397 0.858 2.453", "H 0.300 -0.815 4.914", "H -0.044 1.566 5.042", "H 3.092 -0.101 -0.787", "H 2.133 1.061 -2.560", "H 3.899 -0.053 -2.914", "H 0.766 0.433 -3.263", "H 1.044 0.378 -1.672", "H 0.588 -1.399 -3.909", "H -0.655 -0.557 -4.335", "H 4.821 -1.949 -3.502", "H 3.269 -2.014 -3.438"], "saddle 1": ["O -2.521 0.516 -0.303", "Si -1.047 -0.513 -0.234", "H -1.511 -1.596 -1.109", "Si 0.469 1.131 -0.956", "Si 2.687 0.706 -0.315", "Si 2.782 0.301 1.993", "Si 2.078 2.253 3.094", "Si -0.131 2.761 2.480", "Si -0.200 3.092 0.154", "Si -1.505 0.979 3.153", "Si -0.836 -0.986 2.052", "Si 1.380 -1.463 2.648", "O 0.500 -3.425 -0.544", "O 0.895 -2.044 -0.628", "Cl -1.627 -1.070 -4.218", "O -1.321 -3.777 -2.529", "O 1.314 -1.693 -3.214", "O -3.084 1.047 -2.593", "H -3.318 0.218 0.168", "H 0.371 1.331 -2.428", "H 3.478 1.935 -0.610", "H 3.290 -0.410 -1.089", "H 4.188 -0.008 2.387", "H 2.977 3.385 2.733", "H 2.158 2.059 4.569", "H -0.565 4.011 3.172", "H 0.739 4.197 -0.189", "H -1.562 3.506 -0.277", "H -2.931 1.277 2.844", "H -1.385 0.804 4.628", "H -1.741 -2.111 2.422", "H 1.835 -2.763 2.091", "H 1.436 -1.566 4.134", "H -2.831 0.813 -1.413", "H -2.733 1.921 -2.835", "H -0.205 -3.519 -1.248", "H -0.964 -4.414 -3.167", "H -1.457 -2.952 -3.048", "H 1.922 -0.972 -3.441", "H 0.437 -1.413 -3.566", "H 1.146 -1.925 -1.596", "H -2.607 0.376 -3.172"], "intermediate 1": ["O -2.363 0.481 -0.433", "Si -0.904 -0.604 -0.546", "H -1.465 -1.572 -1.506", "Si 0.646 1.035 -1.207", "Si 2.845 0.469 -0.609", "Si 2.962 -0.027 1.680", "Si 2.356 1.906 2.867", "Si 0.157 2.517 2.311", "Si 0.066 2.962 0.006", "Si -1.261 0.751 2.935", "Si -0.706 -1.183 1.719", "Si 1.497 -1.759 2.281", "O 0.361 -3.461 -0.788", "O 0.896 -2.135 -0.939", "Cl -2.903 1.421 -3.132", "O -1.128 -0.826 -4.499", "O 1.173 -1.871 -3.495", "O -4.468 -0.386 0.723", "H -3.212 0.126 0.029", "H 0.569 1.297 -2.669", "H 3.704 1.659 -0.873", "H 3.371 -0.650 -1.434", "H 4.358 -0.413 2.039", "H 3.291 3.016 2.531", "H 2.453 1.654 4.332", "H -0.222 3.747 3.067", "H 1.042 4.046 -0.300", "H -1.287 3.447 -0.379", "H -2.686 1.120 2.715", "H -1.081 0.489 4.390", "H -1.651 -2.285 2.058", "H 1.908 -3.049 1.665", "H 1.559 -1.932 3.760", "H -2.633 0.871 -1.344", "H -4.444 -0.156 1.667", "H 1.090 -3.924 -0.336", "H -1.641 -0.112 -4.053", "H -1.044 -0.533 -5.419", "H 1.904 -1.273 -3.714", "H 0.357 -1.438 -3.858", "H 1.054 -2.070 -1.943", "H -4.522 -1.355 0.700"], "saddle 2": ["O -2.294 0.553 -0.342", "Si -0.805 -0.732 -0.577", "H -1.687 -1.505 -1.476", "Si 0.638 1.029 -1.208", "Si 2.842 0.480 -0.609", "Si 2.962 -0.007 1.683", "Si 2.333 1.923 2.863", "Si 0.130 2.514 2.300", "Si 0.047 2.954 -0.005", "Si -1.266 0.735 2.931", "Si -0.698 -1.197 1.724", "Si 1.514 -1.759 2.270", "O 0.199 -3.329 -0.805", "O 0.627 -1.965 -1.034", "Cl -2.793 1.310 -3.186", "O -0.968 -0.843 -4.568", "O 1.062 -1.958 -3.412", "O -4.436 -0.499 0.781", "H -3.123 0.162 0.072", "H 0.595 1.294 -2.672", "H 3.728 1.649 -0.880", "H 3.356 -0.659 -1.418", "H 4.361 -0.377 2.050", "H 3.262 3.039 2.530", "H 2.428 1.677 4.330", "H -0.256 3.743 3.055", "H 1.036 4.030 -0.302", "H -1.295 3.460 -0.400", "H -2.697 1.092 2.733", "H -1.068 0.483 4.387", "H -1.618 -2.309 2.099", "H 1.930 -3.015 1.583", "H 1.622 -2.003 3.736", "H -2.560 0.889 -1.254", "H -4.469 -0.222 1.712", "H 0.935 -3.679 -0.270", "H -1.500 -0.160 -4.085", "H -0.744 -0.432 -5.418", "H 1.872 -1.460 -3.613", "H 0.287 -1.482 -3.877", "H 0.882 -1.957 -2.245", "H -4.371 -1.467 0.815"], "intermediate 2": ["O -2.285 0.603 -0.304", "Si -0.744 -0.784 -0.566", "H -1.723 -1.480 -1.428", "Si 0.657 1.012 -1.192", "Si 2.859 0.471 -0.576", "Si 2.960 -0.003 1.721", "Si 2.320 1.935 2.882", "Si 0.124 2.526 2.296", "Si 0.064 2.950 -0.013", "Si -1.276 0.753 2.933", "Si -0.700 -1.188 1.748", "Si 1.509 -1.752 2.310", "O 0.187 -3.324 -0.811", "O 0.610 -1.951 -1.040", "Cl -2.739 1.289 -3.216", "O -0.978 -0.863 -4.592", "O 1.009 -1.945 -3.523", "O -4.427 -0.566 0.798", "H -3.105 0.186 0.085", "H 0.630 1.263 -2.660", "H 3.752 1.637 -0.841", "H 3.381 -0.673 -1.373", "H 4.357 -0.367 2.103", "H 3.254 3.049 2.551", "H 2.403 1.699 4.351", "H -0.264 3.762 3.039", "H 1.069 4.013 -0.304", "H -1.265 3.471 -0.425", "H -2.707 1.106 2.730", "H -1.083 0.516 4.393", "H -1.619 -2.298 2.134", "H 1.922 -3.007 1.619", "H 1.622 -2.001 3.775", "H -2.538 0.907 -1.221", "H -4.470 -0.304 1.732", "H 0.900 -3.653 -0.232", "H -1.491 -0.170 -4.093", "H -0.749 -0.453 -5.442", "H 1.816 -1.437 -3.724", "H 0.185 -1.450 -3.969", "H 0.882 -1.950 -2.480", "H -4.310 -1.530 0.822"], "saddle 3": ["O 0.762 1.227 0.282", "Si 1.084 -0.460 -0.461", "H 1.731 -1.616 -1.282", "Si 0.812 -1.635 1.556", "Si -0.984 -0.767 2.789", "Si -2.953 -0.898 1.514", "Si -3.356 -3.142 0.949", "Si -1.568 -3.984 -0.319", "Si 0.373 -3.871 0.996", "Si -1.339 -2.690 -2.266", "Si -0.921 -0.449 -1.705", "Si -2.758 0.338 -0.472", "O 2.714 -0.056 -0.991", "O 3.480 1.287 -0.670", "Cl 2.892 2.349 2.067", "O 1.984 4.637 -0.011", "O 2.725 3.123 -2.121", "O -0.212 3.261 -0.874", "H 0.350 2.029 -0.230", "H 2.064 -1.567 2.367", "H -1.181 -1.534 4.051", "H -0.716 0.650 3.164", "H -4.102 -0.380 2.313", "H -4.622 -3.240 0.169", "H -3.523 -3.957 2.185", "H -1.847 -5.403 -0.689", "H 1.529 -4.451 0.257", "H 0.171 -4.689 2.226", "H -2.597 -2.794 -3.060", "H -0.234 -3.232 -3.106", "H -0.771 0.345 -2.961", "H -2.612 1.784 -0.151", "H -4.014 0.182 -1.260", "H 2.517 3.828 -1.453", "H 3.302 1.569 0.287", "H 1.358 1.601 0.993", "H 2.202 5.560 0.193", "H 2.314 4.101 0.744", "H 3.118 2.065 -1.341", "H 3.478 3.451 -2.639", "H -1.071 3.481 -0.480", "H 0.419 3.949 -0.559"], "the products' complex": ["O -2.007 0.195 0.583", "Si -0.368 -0.027 0.401", "H 0.318 -0.010 2.586", "Si 0.697 1.996 -0.149", "Si 2.991 1.561 -0.374", "Si 3.330 -0.077 -2.023", "Si 2.460 0.695 -4.063", "Si 0.158 1.109 -3.851", "Si -0.182 2.737 -2.194", "Si -0.931 -0.885 -3.257", "Si -0.065 -1.682 -1.228", "Si 2.239 -2.071 -1.434", "O 0.274 -0.647 1.821", "O -1.515 -1.170 5.184", "Cl 0.034 1.332 4.142", "O -1.190 -2.489 3.029", "O -2.482 2.087 2.405", "O -3.255 -2.048 1.595", "H -2.271 0.926 1.213", "H 0.460 3.016 0.912", "H 3.545 1.094 0.928", "H 3.716 2.804 -0.760", "H 4.792 -0.338 -2.171", "H 3.159 1.947 -4.467", "H 2.693 -0.322 -5.126", "H -0.383 1.600 -5.151", "H -1.638 3.011 -2.044", "H 0.481 4.006 -2.606", "H -2.395 -0.644 -3.118", "H -0.733 -1.899 -4.329", "H -0.773 -2.925 -0.805", "H 2.491 -3.100 -2.480", "H 2.778 -2.587 -0.145", "H -0.539 -1.888 2.546", "H -1.028 -0.336 4.962", "H -2.921 -1.236 1.139", "H -2.066 -2.405 2.486", "H -1.053 -1.540 5.954", "H -2.368 2.981 2.046", "H -1.712 1.955 3.007", "H -3.395 -2.702 0.892", "H -1.344 -2.022 3.941"], "saddle 4": ["O 2.203 -0.901 -1.545", "Si 1.263 -0.326 -0.319", "H 1.526 1.206 -0.129", "Si 1.935 -1.323 1.695", "Si 1.389 -3.604 1.554", "Si -0.921 -3.848 1.211", "Si -2.078 -2.849 2.993", "Si -1.563 -0.561 3.101", "Si 0.745 -0.302 3.443", "Si -2.183 0.470 1.086", "Si -1.041 -0.523 -0.709", "Si -1.552 -2.813 -0.800", "O 0.524 3.751 -1.854", "O 1.040 2.393 -0.962", "Cl 1.654 0.214 -4.349", "O -1.268 4.611 -0.202", "O 3.148 2.250 -2.497", "O -0.498 2.411 -3.777", "H 2.004 -0.608 -2.474", "H 3.404 -1.136 1.872", "H 2.146 -4.227 0.434", "H 1.786 -4.285 2.818", "H -1.256 -5.300 1.148", "H -3.544 -3.024 2.801", "H -1.699 -3.509 4.274", "H -2.303 0.072 4.231", "H 1.097 1.143 3.511", "H 1.137 -0.936 4.732", "H -1.864 1.923 1.146", "H -3.651 0.333 0.878", "H -1.400 0.145 -1.991", "H -0.834 -3.441 -1.943", "H -3.014 -2.996 -1.018", "H -0.210 4.084 -1.226", "H 1.914 2.341 -1.491", "H 0.152 1.690 -3.973", "H -1.611 3.878 0.336", "H -2.049 4.989 -0.637", "H 2.804 1.620 -3.175", "H 3.904 1.796 -2.092", "H -1.296 1.947 -3.473", "H 0.064 3.246 -2.629"]}, "run_times": ["search by a learned potential (OrbMol-v2) plus a model of solvation, 2 runs (42 atoms): 416 to 1,156 s each on 32 vCPUs (AMD EPYC).", "convergence of saddles, with the descents to their ends, by B3LYP-D4 in C-PCM water, in PySCF, 9 runs (42 atoms): 276 to 4,579 s each on 32 vCPUs (AMD EPYC, Intel Xeon).", "relaxation of the lowest candidates by B3LYP-D4 in C-PCM water, in PySCF, 7 runs (42 atoms): 164 to 4,154 s each on 32 vCPUs (AMD EPYC, Intel Xeon).", "vibrations by B3LYP-D4 in C-PCM water, in PySCF, 26 runs (27 to 42 atoms): 805 to 3,615 s each on 32 vCPUs (AMD EPYC, Intel Xeon).", "def2-TZVPD single points in PySCF, in four functionals in SMD water, and in ωB97M-V also in C-PCM and a vacuum, 9 runs (42 atoms): 1,144 to 2,047 s each on 16 vCPUs (AMD EPYC, Intel Xeon).", "search by a learned potential (OrbMol-v2) plus a model of solvation, 5 runs (15 to 28 atoms): 56 to 351 s each on 16 vCPUs (AMD EPYC, Intel Xeon).", "relaxation of the lowest candidates by B3LYP-D4 in C-PCM water, in PySCF, 2 runs (27 to 28 atoms): 231 to 405 s each on 16 vCPUs (AMD EPYC).", "relaxation of the lowest candidates by B3LYP-D4 in C-PCM water, in PySCF, 4 runs (3 to 15 atoms): 17 to 277 s each on 4 vCPUs (AMD EPYC, Intel Xeon).", "vibrations by B3LYP-D4 in C-PCM water, in PySCF, 4 runs (3 to 15 atoms): 7 to 371 s each on 4 vCPUs (AMD EPYC, Intel Xeon).", "def2-TZVPD single points in PySCF, in four functionals in SMD water, and in ωB97M-V also in C-PCM and a vacuum, 4 runs (3 to 15 atoms): 18 to 194 s each on 4 vCPUs (AMD EPYC, Intel Xeon).", "search by a learned potential (OrbMol-v2) plus a model of solvation, 2 runs (3 to 4 atoms): 10 to 60 s each on 4 vCPUs (AMD EPYC).", "def2-TZVPD single points in PySCF, in four functionals in SMD water, and in ωB97M-V also in C-PCM and a vacuum, 2 runs (27 to 28 atoms): 688 to 810 s each on 8 vCPUs (AMD EPYC, Intel Xeon)."]}